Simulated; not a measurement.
{"formula": "Ti6MoAl", "space_group": "R-3m", "property": "a calculation that gave no result", "of": {"calculation": "magnetocrystalline anisotropy", "settings": {"functional": "r2SCAN", "self-consistent": false}}, "method": {"name": "magnetocrystalline anisotropy, for the crystal as relaxed in r²SCAN", "program": "dft"}, "notes": ["The remaining notes are on the crystal's structure and ground state.", "r²SCAN can give a metal moments that are too large, or that the real one lacks, and can choose the wrong order."], "structure": {"cell": {"a": 4.583, "c": 22.28}, "sites": [["Ti", "6c", 0, 0, 0.1195], ["Ti", "6c", 0, 0, 0.2466], ["Ti", "6c", 0, 0, 0.369], ["Mo", "3a", 0, 0, 0], ["Al", "3b", 0, 0, 0.5]], "relaxed_in": "r²SCAN", "starting_structure": "a calculated one from the Alexandria database"}, "ground_state": {"method": "r²SCAN", "program": "dft", "energy_above_hull_meV_per_atom": 44, "magnetic_order": "antiferromagnetic"}, "notes_on_the_results": {"notes": ["The anisotropy is not settled, since the spins' response to spin–orbit coupling could not be solved."]}, "run_times": {"this_calculation": ["r²SCAN single point with force-theorem magnetic anisotropy, stopped by an error (16 atoms, 128 k-points, spin-polarised): 26 s on 16 vCPUs (AMD EPYC)."]}}